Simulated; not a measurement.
{"film": "amorphous Ga₂O₃", "defect": "an oxygen vacancy", "method": "Plane-wave PAW DFT in VASP 6.6.1, with the potentials In_d, Ga_d_GW, Zn, O and H, at 450 eV, in a periodic amorphous cell of about 72 metal atoms, made self-consistent at the one k-point (¼, ¼, ¼). Each run begins with a rough one in PBEsol, which in a charged cell gives a BRMIX warning, as it starts from neutral atoms. Every run is a single point at a structure that r²SCAN relaxed in our DFT code, in a cell that a learned potential had quenched. A defect's structure is a minimum from a search about one site. It needn't be the lowest there, nor its charge the stable one. The cell has one defect for about 100 O, and a uniform background cancels any charge. Its O are matched to the perfect film's by the least movement, which also names any vacant site, and a distance from the defect is from the nearest of that site and its H. The O K edge is the absorption of X-rays by one O's 1s electron, in the dipole approximation, as the mean of three polarisations. The cell is made self-consistent, without spin, with a whole 1s electron or half of one taken from that O and from the cell, in the meta-GGA r²SCAN or LAK. With that density held, the empty levels are found at four special k-points. A line's energy is its level, plus the cost in total energy of the whole hole in the same functional, plus one constant for each method, which puts crystalline ZnO's highest peak at 537.6 eV, the median of seven published spectra, which span 1.1 eV. Lines are Gaussians, 1 eV wide at half height, and there are no vibrations or excitations of a second electron. Everything is for 528 to 548 eV. The edge is where the cross-section first reaches 0.25 Mb, the mean energy is weighted by it, and a peak is a maximum that stands out by 3% of the highest. An initial-state shift is the depth of r²SCAN's 1s level with no hole, less the mean in the perfect cell. For that, the levels of the half of the atoms that lie furthest from the defect are aligned with the perfect cell's. The O is the hydroxyl's, or at a vacancy the one within 4 Å whose level the vacancy changes most, up or down. It's compared with the O at the same site of the perfect film. A film's spectrum would be the mean over all its O. The initial-state shifts aren't corrected for the charged defect's periodic images or background. In, Ga and Zn count as bonded to O within 2.65, 2.35 and 2.5 Å, and to H within 2.45, 2.2 and 2.25, and H to O within 1.3.", "film's_making": "The film is modelled by 8 cubic, periodic and stoichiometric cells of 180 atoms, with no surface and no hydrogen of their own. A learned potential cooled each from a melt, at 10 K/ps from 1,900 to 700 K, at no pressure. r²SCAN relaxed the cells to zero pressure, though a cube keeps a shear stress of about 1 GPa, and aged them: it put a vacancy (neutral, and +2) or a proton at each O, or a hydride beside each metal atom, relaxed, undid that and relaxed again, and kept any form that was over 0.04 eV lower with no O–O or metal–metal bond. A wider search can still find lower ones. A sputtered or ALD film isn't made so, and its structure may differ.", "known_errors": "At three sites in r²SCAN with a whole hole, a 3×3×3 mesh in place of the four k-points changed the cross-section by 1% on average, and moved the edge and peaks by at most 0.1 eV, though a faint peak can come or go. No larger cell was tried, and no second code has repeated a spectrum.", "lab_check": "Six measured peaks of crystalline β-Ga₂O₃, In₂O₃ and Mg(OH)₂ were compared with our nearest ones. On the scale that we had fixed beforehand, from the highest peaks of ZnO and MgO, r²SCAN's with a whole hole were 1.0 eV off on average, or 30% of the peaks' spacing, which misses our bar of 15%. That matched different peaks of MgO, so after seeing the spectra we set the scale here on ZnO alone. On it the miss is 0.5 eV (15%) with a whole hole in either functional, which is no fresh test. Half a hole does as well on the oxides, but gives no separate first peak in the hydroxide. The heights weren't checked, and we found no measured spectrum of a film like these or of a defect.", "series": "O K edges: oxygen vacancies in amorphous Ga₂O₃", "cell": {"name": "cell 8, site 156", "atoms_with_no_defect": "Ga72 O108", "side_Å": 12.96, "film's_density_g/cm³": 5.26}, "charge": "+2", "metals_about_the_vacant_site_in_the_perfect_film": "Ga3", "atoms_within_4_Å_of_the_defect_or_described_below,_by_their_numbers_in_this_cell,_xyz_in_Å": "the vacant site: 0.00 0.00 0.00; Ga 56: -0.41 -0.75 -1.17; O 151: 1.01 -1.22 -0.11; Ga 58: 0.56 -0.88 1.69; O 102: -1.96 -0.75 -0.03; Ga 18: 1.27 1.88 0.29; O 175: -0.36 2.37 -0.30; O 123: -0.54 0.50 2.32; O 98: 1.98 0.59 1.46; O 135: -0.16 0.52 -2.48; Ga 12: -2.21 0.23 1.56; O 110: 2.44 1.22 -1.03; O 173: -0.87 -2.23 1.73; O 95: -0.64 -2.40 -2.04; Ga 3: -0.50 2.50 -2.11; Ga 67: -2.33 -2.65 0.53; O 161: 1.71 -2.25 2.26; Ga 20: 2.41 -2.68 0.58; Ga 68: 3.66 0.32 0.00; O 109: -2.97 1.82 1.19", "O": "atom 151", "is": "the most changed O within 4 Å", "neighbours_(and_how_many_O_each_metal_has)": "Ga at 1.83 Å (4 O), Ga at 1.89 Å (5 O), Ga at 2.14 Å (5 O)", "from_the_defect_Å": 1.59, "in_the_perfect_film": "Ga at 1.90 Å (4 O), Ga at 1.90 Å (4 O), Ga at 1.98 Å (5 O)", "moved_from_there_Å": 1.58, "initial-state_shift_in_r²SCAN_eV": -0.6, "of_which_the_change_from_the_perfect_film_eV": -0.75, "absorption_in_the_perfect_film": {"cross-section_in_Mb_at_every_0.5_eV_from_528_eV": {"r²SCAN, whole hole": "0.00 0.00 0.00 0.00 0.00 0.00 0.00 0.00 0.02 0.08 0.24 0.60 1.04 1.20 1.21 1.09 0.97 0.86 0.78 0.81 0.88 0.92 0.87 0.80 0.67 0.52 0.42 0.37 0.38 0.38 0.38 0.39 0.36 0.33 0.33 0.36 0.40 0.41 0.44 0.42 0.37", "r²SCAN, half a hole": "0.00 0.00 0.00 0.00 0.00 0.00 0.00 0.01 0.04 0.11 0.23 0.44 0.66 0.87 1.07 1.18 1.19 0.99 0.88 0.93 1.04 1.10 1.15 1.16 0.98 0.75 0.58 0.53 0.50 0.48 0.49 0.47 0.43 0.40 0.41 0.45 0.48 0.51 0.50 0.45 0.41", "LAK, whole hole": "0.00 0.00 0.00 0.00 0.00 0.00 0.00 0.01 0.03 0.09 0.25 0.61 0.99 1.13 1.17 1.07 0.97 0.83 0.74 0.76 0.83 0.87 0.82 0.76 0.64 0.52 0.42 0.36 0.36 0.37 0.38 0.39 0.36 0.34 0.33 0.37 0.39 0.40 0.42 0.40 0.36"}, "peaks_in_eV_(and_Mb)": {"r²SCAN, whole hole": "534.8 (1.22), 538.4 (0.92), 547.1 (0.44)", "r²SCAN, half a hole": "535.8 (1.21), 539.3 (1.17), 546.6 (0.52)", "LAK, whole hole": "534.9 (1.17), 538.4 (0.87), 547.1 (0.42)"}, "edge_eV": {"r²SCAN, whole hole": 533.03, "r²SCAN, half a hole": 533.05, "LAK, whole hole": 532.99}, "mean_energy_eV": {"r²SCAN, whole hole": 538.9, "r²SCAN, half a hole": 539.36, "LAK, whole hole": 538.91}}, "absorption_with_the_defect": {"cross-section_in_Mb_at_every_0.5_eV_from_528_eV": {"r²SCAN, whole hole": "0.00 0.00 0.00 0.00 0.00 0.00 0.03 0.10 0.23 0.47 0.77 0.91 0.88 0.73 0.64 0.59 0.63 0.75 0.75 0.76 0.82 0.91 0.97 0.89 0.68 0.56 0.58 0.60 0.56 0.48 0.42 0.41 0.41 0.44 0.45 0.42 0.36 0.31 0.30 0.31 0.33", "r²SCAN, half a hole": "0.00 0.00 0.00 0.00 0.00 0.01 0.04 0.10 0.21 0.39 0.63 0.81 0.82 0.78 0.75 0.61 0.64 0.76 0.78 0.80 0.85 0.97 1.18 1.12 0.91 0.84 0.82 0.79 0.70 0.62 0.58 0.54 0.53 0.55 0.53 0.48 0.42 0.38 0.38 0.39 0.39", "LAK, whole hole": "0.00 0.00 0.00 0.00 0.00 0.01 0.04 0.11 0.25 0.52 0.77 0.84 0.79 0.68 0.64 0.61 0.67 0.75 0.68 0.70 0.78 0.84 0.90 0.85 0.67 0.56 0.58 0.60 0.55 0.48 0.44 0.42 0.41 0.43 0.43 0.38 0.34 0.31 0.31 0.32 0.32"}, "peaks_in_eV_(and_Mb)": {"r²SCAN, whole hole": "533.6 (0.92), 539.0 (0.98), 541.4 (0.60), 544.9 (0.45)", "r²SCAN, half a hole": "533.7 (0.84), 539.1 (1.19)", "LAK, whole hole": "533.4 (0.84), 536.4 (0.75), 539.1 (0.91), 541.3 (0.60)"}, "edge_eV": {"r²SCAN, whole hole": 532.06, "r²SCAN, half a hole": 532.14, "LAK, whole hole": 531.99}, "mean_energy_eV": {"r²SCAN, whole hole": 538.88, "r²SCAN, half a hole": 539.34, "LAK, whole hole": 538.89}}, "change_from_the_perfect_film_eV": {"edge": {"r²SCAN, whole hole": -0.97, "r²SCAN, half a hole": -0.92, "LAK, whole hole": -1.0}, "mean energy": {"r²SCAN, whole hole": -0.03, "r²SCAN, half a hole": -0.02, "LAK, whole hole": -0.03}}, "run_times": ["r²SCAN ground state, with core levels and field gradients, in VASP, 2 runs (179 to 180 atoms): 736 to 787 s each on 16 vCPUs (AMD EPYC).", "r²SCAN single point with a core hole, and its absorption at that density, in VASP, 2 runs (179 to 180 atoms): 1,948 to 2,514 s each on 16 vCPUs (AMD EPYC, Intel Xeon).", "r²SCAN single point with half a core hole, and its absorption at that density, in VASP, 2 runs (179 to 180 atoms): 1,939 to 2,709 s each on 16 vCPUs (AMD EPYC, Intel Xeon).", "LAK single point with a core hole, and its absorption at that density, in VASP, 2 runs (179 to 180 atoms): 2,348 to 3,129 s each on 16 vCPUs (AMD EPYC, Intel Xeon).", "LAK ground state, with core levels and field gradients, in VASP, 2 runs (179 to 180 atoms): 647 to 722 s each on 16 vCPUs (AMD EPYC, Intel Xeon)."]}